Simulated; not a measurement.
{"formula": "Sr3Cu2Sn4", "space_group": "C2/m", "property": "plasma frequency and Fermi velocity", "method": {"name": "r²SCAN", "program": "The DFT code and BoltzTraP2 26.3.1", "known_error": "In our tests on 28 metals, its plasma frequencies missed the measured ones by 13% in the median and were mostly too high, most of all in the magnets Fe and FeSn, at 1.7 and 2.6 times the measured."}, "notes": ["BoltzTraP2 interpolated the bands from 644 irreducible k-points. The sums over the Fermi surface are at 300 K, without spin–orbit coupling. The plasma frequency is Drude's, unscreened. All electrons are taken to have one mean free path λ, which isn't calculated. Correlations that make electrons heavier are left out."], "values": {"plasma_frequency_eV": 3.19, "rms_fermi_velocity_1e5_m_per_s": 4.88, "resistivity_times_mean_free_path_1e-16_ohm_m2": 26.8, "lowest_plasma_frequency_eV": 1.92, "highest_plasma_frequency_eV": 3.67, "resistivity_times_mean_free_path_along_best_axis_1e-16_ohm_m2": 19.7, "resistivity_times_mean_free_path_along_worst_axis_1e-16_ohm_m2": 57.8}, "structure": {"cell": {"a": 12.432, "b": 4.548, "c": 9.276, "beta": 98.25}, "sites": [["Sr", "2a", 0, 0, 0], ["Sr", "4i", 0.3387, 0, 0.3409], ["Cu", "4i", 0.3936, 0, 0.7162], ["Sn", "4i", 0.0601, 0, 0.3792], ["Sn", "4i", 0.2823, 0, 0.9243]], "relaxed_in": "r²SCAN", "starting_structure": "a calculated one from the Alexandria database"}, "ground_state": {"method": "r²SCAN", "program": "dft", "energy_above_hull_meV_per_atom": 21, "magnetic_order": "none"}, "notes_on_the_results": {"notes": ["The plasma frequency is 1.92 eV at 10° from [101] and 3.67 across that direction, with a root mean square of 3.19. On their own k-mesh, these sums have 0.47 states per eV and atom at the Fermi level.", "The resistivity times λ is 19.7 × 10⁻¹⁶ Ω m² along b, 22.8 along [10−1] and 57.8 at 18° from [101], with a harmonic mean of 26.8."]}, "run_times": {"this_property": ["r²SCAN single point with band energies, 5 runs (9 atoms, 200 k-points): from 10 s (bands at 86 k-points) to 33 s (bands at 644 k-points) on 16 vCPUs (AMD EPYC), summing to 1.7 min.", "BoltzTraP2, band interpolation and Boltzmann transport, 3 runs (9 atoms, 5 bands): from 3 s (86 irreducible k-points) to 4 s (644 irreducible k-points) on 4 vCPUs (AMD EPYC), summing to 11 s.", "Together these used 28 vCPU-minutes."]}}